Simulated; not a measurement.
{"formula": "Al2MoO6", "space_group": "P4_2/mnm", "property": "Seebeck coefficient against doping and temperature", "of": {"carriers": "electrons"}, "method": {"name": "Boltzmann equation at a constant relaxation time, on r²SCAN's bands with spin–orbit coupling", "program": "The DFT code and BoltzTraP2 26.3.1", "known_error": "In our only tests with gaps over 1 eV in r²SCAN, on three oxides and TiCoSb, whose gaps reach 2.2 eV, it fell short of all 14 measured coefficients, typically by a third. Our checks add no k-points between the lines that a note describes, so a value can occasionally be off by several times what they show, above all where many bands cross near an edge, as in a supercell."}, "notes": ["Each mass is that of one parabolic band with as many electrons and the same conductivity or Seebeck coefficient. Those are of the electrons alone, and count the undoped crystal's own among them.", "The values without an axis are for grains of all orientations side by side.", "While one sign of carrier conducts, the coefficient depends on how the relaxation time changes with energy, and not on its length. The second set of values has scattering in proportion to the density of states, which in doped crystals missed measurements by more, nearly always falling short, and sometimes had the wrong sign.", "The highest power factor is sought among the dopings of 10¹⁷ to 10²¹ per cm³ that give the coefficient the carriers' own sign, and leave the Fermi level within 0.5 eV of the gap.", "Doping only moves the Fermi level in the static crystal's bands, which is crude at 10²¹ per cm³. Phonon drag and polarons are left out, and whether the crystal can be so doped or so heated isn't calculated.", "The remaining notes are on the crystal's structure and ground state.", "The gap in r²SCAN is typically 20 to 30% too narrow, by our tests."], "caution": "Some of these results are doubtful; see the notes after them.", "values": {"net_doping_per_cm3": [1e+18, 1e+19, 1e+20, 1e+21], "seebeck_coefficient_microvolt_per_K": {"300 K": [-523, -327, -148, -43], "600 K": [-619, -421, -231, -84], "900 K": [-662, -480, -286, -118]}, "seebeck_coefficient_with_scattering_by_density_of_states_microvolt_per_K": {"300 K": [-471, -276, -103, -10], "600 K": [-559, -361, -172, -28], "900 K": [-600, -413, -219, -51]}, "seebeck_coefficient_by_axis_microvolt_per_K": {"a": {"300 K": [-521, -324, -145, -39], "600 K": [-614, -417, -226, -79], "900 K": [-641, -474, -280, -115]}, "c": {"300 K": [-525, -329, -149, -45], "600 K": [-622, -424, -234, -86], "900 K": [-674, -483, -288, -120]}}, "conductivity_over_relaxation_time_1e18_per_ohm_m_s": {"300 K": [0.025, 0.25, 2.4, 18], "600 K": [0.022, 0.22, 2.1, 17], "900 K": [0.02, 0.19, 1.9, 15]}, "conductivity_over_relaxation_time_by_axis_1e18_per_ohm_m_s": {"a": {"300 K": [0.014, 0.14, 1.3, 9.5], "600 K": [0.012, 0.12, 1.2, 8.9], "900 K": [0.011, 0.1, 1.0, 7.9]}, "c": {"300 K": [0.045, 0.45, 4.4, 35], "600 K": [0.041, 0.41, 4.0, 33], "900 K": [0.037, 0.36, 3.6, 29]}}, "undoped_seebeck_coefficient_microvolt_per_K": {"600 K": -177, "900 K": -82}, "undoped_seebeck_coefficient_with_scattering_by_density_of_states_microvolt_per_K": {"600 K": -365, "900 K": -186}, "undoped_seebeck_coefficient_by_axis_microvolt_per_K": {"a": {"600 K": 248, "900 K": 233}, "c": {"600 K": -661, "900 K": -446}}, "undoped_conductivity_over_relaxation_time_1e18_per_ohm_m_s": {"600 K": 4e-05, "900 K": 0.0036}, "undoped_conductivity_over_relaxation_time_by_axis_1e18_per_ohm_m_s": {"a": {"600 K": 3.2e-05, "900 K": 0.0029}, "c": {"600 K": 5.6e-05, "900 K": 0.005}}, "undoped_carriers_of_each_sign_per_cm3": {"600 K": 1000000000000000.0, "900 K": 1e+17}, "fermi_level_above_the_conduction_band_bottom_eV": {"300 K": [-0.09, -0.03, 0.05, 0.24], "600 K": [-0.24, -0.12, 0.01, 0.22], "900 K": [-0.42, -0.24, -0.05, 0.19]}, "conductivity_mass_in_electron_masses": {"300 K": [1.1, 1.1, 1.2, 1.6], "600 K": [1.3, 1.3, 1.3, 1.7], "900 K": [1.5, 1.5, 1.5, 1.9]}, "seebeck_mass_in_electron_masses": {"300 K": [1.3, 1.3, 1.3, 1.4], "600 K": [1.3, 1.3, 1.3, 1.5], "900 K": [1.4, 1.4, 1.4, 1.5]}, "highest_power_factor_over_relaxation_time_1e10_W_per_m_K2_s": {"300 K": 5.2, "600 K": 14, "900 K": 22}, "doping_at_that_power_factor_per_cm3": {"300 K": 1e+20, "600 K": 4e+20, "900 K": 6e+20}, "seebeck_coefficient_at_that_power_factor_microvolt_per_K": {"300 K": -135, "600 K": -140, "900 K": -155}, "gap_of_these_bands_eV": 1.22}, "structure": {"cell": {"a": 4.487, "c": 8.572}, "sites": [["Al", "4e", 0, 0, 0.336], ["Mo", "2a", 0, 0, 0], ["O", "4f", 0.305, 0.305, 0], ["O", "8j", 0.3019, 0.3019, 0.3338]], "relaxed_in": "r²SCAN", "starting_structure": "a calculated one from the Alexandria database"}, "ground_state": {"method": "r²SCAN", "program": "dft", "energy_above_hull_meV_per_atom": 60, "magnetic_order": "none"}, "notes_on_the_results": {"notes": ["The undoped crystal's own electrons and holes change the coefficient by 10 μV/K or more up to 10¹⁸ per cm³ at 900 K, and the second set's often at heavier doping and lower temperature too. Those values hang on the gap, and on giving electrons and holes the same relaxation time. r²SCAN usually makes a gap too narrow. HSE06 gives these bands a gap of 2.21 eV.", "The bands have a gap of 1.22 eV, against a gap of 1.22 eV without spin–orbit coupling.", "Within 0.3 eV of their bottom, the conduction bands have minima at Γ (one valley).", "The sums count the calculated bands' states within 1.2 eV of the band edges, with BoltzTraP2's limit on the Fermi function's argument (fd._FD_XMAX) set to 60. For the second set, our script finds the mean squared velocity at each energy in bins of 0.005 meV, on up to eight randomly shifted k-meshes.", "BoltzTraP2 interpolated the bands from 246 k-points that symmetry leaves distinct, and misses further points near the edges by about 1 meV. The crystal's lattice planes lie up to 8.6 Å apart, so each k-point near a band edge was put on a line of 12 across the zone, at right angles to those planes. As a check, the sums were repeated with lines of half as many, and with a Fourier series that is smoother from one line to the next, each time with other random shifts. That changes the given tables of Seebeck coefficients and conductivities by 4% or less, with a coefficient's size taken as at least 86 μV/K and at most 500.", "The undoped values hang on the gap, and the coefficient above all on the assumption that electrons and holes have the same relaxation time. At 600 K they hold only for a perfect crystal, since a real one's defects can outnumber so few carriers. At 300 K so few carriers cross the gap that they aren't given."]}, "run_times": {"this_property": ["r²SCAN+SOC single point with band energies, 3 runs (18 atoms, 75 k-points): from 20 s (bands at 28 k-points) to 53 s (bands at 55 k-points) on 4 vCPUs, summing to 1.8 min.", "r²SCAN+SOC single point with band energies (18 atoms, 75 k-points, bands at 165 k-points): 50 s on 16 vCPUs (Intel Xeon).", "BoltzTraP2, band interpolation and Boltzmann transport, 3 runs (18 atoms, 10 bands): from 11 s (169 irreducible k-points) to 14 s (246 irreducible k-points) on 4 vCPUs (AMD EPYC), summing to 38 s.", "BoltzTraP2, band interpolation and search for valleys (18 atoms, 10 bands, 87 irreducible k-points): 2 s on 4 vCPUs (Intel Xeon).", "Together these used 23 vCPU-minutes."]}}